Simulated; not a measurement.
{"formula": "Y5RuZn4", "space_group": "P4/mmm", "property": "optical response and colour of a metal", "method": {"name": "r²SCAN", "program": "dft", "known_error": "In our tests on 21 metals, its reflectance near 633 nm missed the measured one by 4 percentage points in the median, but by 19 to 28 in copper, TiN and AuAl₂, and in an earlier test by 38 in VN."}, "notes": ["The spectrum is that of independent particles, without local fields or spin–orbit coupling. The free electrons' damping isn't calculated, but taken as 0.1 eV. The transitions between bands are smeared by 0.1 eV, and their lifetimes, which would smooth peaks and dips, are left out.", "A reflectance is a flat surface's at normal incidence, and the colour is that of its mirror reflection in daylight. They and ε are means over polarisations. The film is free-standing and has that mean ε, and the sunlight is AM1.5G. The sphere is far smaller than the wavelength, and a value for a range is a mean over photon energy. The dip is the lowest clear local minimum from 390 to 750 nm, and its place is only rough.", "The lowest plasmon is taken as the first energy at which ε₁ rises through zero with an ε₂ under 2, or under 5 if that zero is sharp. The strongest peak of energy loss can lie far higher. Over 8 eV ε₁ often grazes zero, so the plasmon can be many eV wide, and another zero could have counted. Its energy hasn't been tested against measurement."], "values": {"unscreened_plasma_energy_of_free_electrons_eV": 3.95, "least_unscreened_plasma_energy_over_polarisations_eV": 3.6, "polarisation_of_plasmon_and_onset": "across c", "lowest_plasmon_eV": 12.79, "interband_onset_eV": null, "reflectance_percent": {"450 nm": 46, "550 nm": 48, "633 nm": 51, "650 nm": 51}, "permittivity_at_633_nm": {"ε1": 1.1, "ε2": 18}, "dip_in_reflectance": {"wavelength_nm": 420, "reflectance_percent": 44}, "interband_ε2": {"0.5 eV": 31, "0.75 eV": 18, "1 eV": 23, "1.25 eV": 15, "1.5 eV": 18, "2 eV": 17, "3 eV": 12, "5 eV": 7.0}, "colour_CIELAB": {"L*": 75, "a*": 0, "b*": 3, "C*": 3}, "sunlight_absorbed_by_an_opaque_piece_percent": 46, "daylight_through_a_10_nm_film_percent": 28, "width_of_hyperbolic_range_eV": 0.0, "absorption_of_a_small_sphere_in_water_um2_per_um3": {"400 to 700 nm": 17, "700 to 1350 nm": 7.3}, "mean_interband_ε2_from_800_to_2500_nm": 19}, "structure": {"cell": {"a": 3.518, "c": 17.795}, "sites": [["Y", "1a", 0, 0, 0], ["Y", "2g", 0, 0, 0.2033], ["Y", "2g", 0, 0, 0.409], ["Ru", "1d", 0.5, 0.5, 0.5], ["Zn", "2h", 0.5, 0.5, 0.1012], ["Zn", "2h", 0.5, 0.5, 0.3035]], "relaxed_in": "r²SCAN", "starting_structure": "a calculated one from the Alexandria database"}, "ground_state": {"method": "r²SCAN", "program": "dft", "energy_above_hull_meV_per_atom": 14, "magnetic_order": "none"}, "notes_on_the_results": {"notes": ["The free electrons' plasma energy is 3.95 eV (4.1 across c and 3.6 along c). The plasmon is given for light polarised across c, where the crystal conducts best. That polarisation's ε₁ first rises through zero at 1.30 eV, but with an ε₂ of 16 that is too damped to count as a plasmon. The lowest zero that is sharp, or has little loss, is the plasmon at 12.79 eV.", "For light polarised across c, the ε₂ of the transitions between bands is already over 1 at 0.3 eV, the lowest energy that is looked at, so no onset is given. A clear window, in which it stays under 1 just above the plasmon, is looked for only where the plasmon lies under 5 eV.", "At 633 nm, by axis, ε is 1.7 + 18i across c and −0.10 + 17i along c.", "The absorption of a small sphere of it in water has no strong, clear peak between 0.5 and 5 eV, but rises to 78 μm² per μm³ by 5 eV. The sphere's plasmon needs ε₁ near −3.5 and a small ε₂.", "From 3.27 eV to 3.54 eV, ε₁ is negative for one polarisation and positive for another, and that is the widest of several such stretches. But to count as hyperbolic it has to be larger in size than ε₂ in both, and no such range is 0.05 eV wide. Within that stretch it comes nearest at 3.35 eV, where ε is −0.75 + 13i across c and 0.72 + 12i along c."]}, "run_times": {"this_property": ["r²SCAN single point with independent-particle optics (10 atoms, 288 k-points, 155 bands, k·p interpolation between the k-points): 87 s on 4 vCPUs (AMD EPYC)."]}}